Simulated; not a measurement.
{"formula": "ScTiFeCo", "space_group": "F-43m", "property": "magnetic ground state among collinear orders", "method": {"name": "r²SCAN", "program": "dft", "known_error": "On metals of V to Ni other than oxides and halides in our tests, it told rightly whether a magnet has a net moment or is an antiferromagnet in 82 of 96, made strong magnets' net moments 14% too large on average, and gave moments to 13 of 22 that have no magnetic order. Its competing phases and elements may have used any of our builds. Put on one zero, their energies agreed within 0.13 meV per atom in nine of ten, but about one magnetic run in fifty ended in another state."}, "notes": ["The moments are spins alone, and a site's is that within a sphere whose radius is about 0.4 of its atom's shortest bond.", "r²SCAN puts the magnetic metals Cr, Fe and Co too low in energy beside many of their compounds, so one that has been made can seem unstable, most of all where that element is among its competing phases.", "Plain r²SCAN's moments in the antiferromagnetic metals that we tested were about right where the measured ones are large, but 1 to 2 μB too high where those are about 2 μB or less. Plain r²SCAN also gives moments, small or large, to many metals that have no magnetic order."], "caution": "Some of these results are doubtful; see the notes after them.", "structure": {"cell": {"a": 6.08}, "sites": [["Sc", "4a", 0, 0, 0], ["Ti", "4b", 0.5, 0.5, 0.5], ["Fe", "4c", 0.25, 0.25, 0.25], ["Co", "4d", 0.75, 0.75, 0.75]], "relaxed_in": "r²SCAN", "starting_structure": "a calculated one from the Alexandria database"}, "values": {"magnetic_order": "antiferromagnetic", "kind_of_order_is_decided_in_this_method": true, "net_moment_μB_per_formula_unit": 0.0, "site_moments_μB": {"Fe": [1.13, -1.13], "Co": [1.09, -1.09]}, "list_of_orders": [{"order": "the ground state's order (spins opposed in 1/3 of the Co–Fe pairs at 3.04 Å)", "energy_meV_per_magnetic_atom": -11.6}, {"order": "Fe and Co opposed to Ti (spins opposed in all of the Fe–Ti pairs at 2.63 Å and none of the Co–Fe pairs at 3.04 Å) (0.6 μB on Ti)", "energy_meV_per_magnetic_atom": 0}, {"order": "spins opposed in half of the Co–Fe pairs at 3.04 Å (0.1 μB on Ti, 0.5 μB on Fe and 0.6 μB on Co)", "energy_meV_per_magnetic_atom": 49}]}, "ground_state": {"method": "r²SCAN", "program": "dft", "energy_above_hull_meV_per_atom": 115}, "notes_on_the_results": {"notes": ["By their coarse meshes of k-points, the list's energies can be several meV off.", "Spins are opposed in 1/3 of the Co–Fe pairs at 3.04 Å and in 2/3 of the Co–Co pairs at 4.30 Å. The spins form alternating (100) layers, 3.0 Å apart.", "This is the lowest state found from 16 collinear starts. The list's distances and energies, per Fe or Co atom, are from rougher runs with fewer k-points, on the structure relaxed from parallel spins. With the two compared states relaxed and with the full k-points, this state lies 16.3 meV per Fe or Co atom below the state that parallel spins led to. Some spins of a parallel start turned over by themselves, so there is no relaxed parallel state to compare with. The list leaves out the state without moments, which lies at +56.", "In its magnetic order, a distortion strains the crystal by up to 1.0%, which is averaged out in the structure that is given."]}}